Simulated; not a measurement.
{"formula": "MgSnO3", "space_group": "R-3", "property": "surface energy and band edges", "of": {"face": "(0 1 -1 2)", "termination": "2 O, with MgSn at 0.35 Å beneath it as cut"}, "method": {"name": "r²SCAN on a slab, with HSE06 for the band edges that are marked so", "program": "dft", "known_error": "In our tests on ten faces, ionisation energies were on average 0.4 eV off in HSE06 and 0.8 in r²SCAN, and up to 1.1 and 1.7 too low (MgO), and seven faces' affinities 0.3 and 0.4 eV off on average, and up to 0.9 and 1.2; the surface energy is untested."}, "notes": ["The band edges are the crystal's own, and leave out the face's states in the gap.", "The cut breaks 6.8 Mg–O (2.06 Å) and 6.8 Sn–O (2.03 Å) bonds per nm², for the two new faces together.", "The slab is bare and stoichiometric. A learned potential (PET-OMat) chose its cut and starting positions, from which r²SCAN relaxed it, with its middle held. A reconstruction may have been missed.", "The values leave out spin–orbit coupling.", "The remaining notes are on the crystal's structure and ground state.", "The gap in r²SCAN is typically 20 to 30% too narrow, by our tests."], "values": {"surface_energy_J_per_m2": 1.49, "ionisation_energy_eV": 6.95, "electron_affinity_eV": 3.41, "ionisation_energy_hse06_eV": 7.62, "electron_affinity_hse06_eV": 3.11, "gap_at_face_eV": 2.67, "filled_surface_states_above_valence_top_eV": 0.64, "empty_surface_states_below_conduction_bottom_eV": 0.23, "tensile_surface_stress_averaged_over_directions_N_per_m": 0.3, "outer_atoms_move_out_from_slab_middle_A": {"O": -0.03}}, "structure": {"cell": {"a": 5.265, "c": 14.102}, "sites": [["Mg", "6c", 0, 0, 0.1435], ["Sn", "6c", 0, 0, 0.3523], ["O", "18f", 0.0056, 0.3031, 0.2512]], "relaxed_in": "r²SCAN", "starting_structure": "a calculated one from the Materials Project", "slab": {"atoms": 50, "thickness_A": 19.1, "surface_cell": {"a": 5.27, "b": 5.6, "gamma": 90.0}}}, "ground_state": {"method": "r²SCAN", "program": "dft", "energy_above_hull_meV_per_atom": 9, "magnetic_order": "none"}, "run_times": {"this_property": ["The learned potential PET-OMat, first guess at the structure, which DFT may not use (10 atoms): 12 s on 4 vCPUs (AMD EPYC).", "The learned potential PET-OMat, screening and relaxations of candidate slabs, 3 runs (at most 128 atoms): from 52 s (1 face) to 5.5 min (14 faces) on 16 vCPUs (AMD EPYC), summing to 8.2 min.", "r²SCAN relaxation in a fixed cell, 3 runs (cell with vacuum, 5 steps): from 15 s (30 atoms, 16 k-points) to 87 s (40 atoms, 12 k-points) on 4 vCPUs (Intel Xeon), summing to 2.4 min.", "r²SCAN single point, 4 runs: from 5 s (10 atoms, 108 k-points) to 12 s (30 atoms, 16 k-points, cell with vacuum) on 4 vCPUs, summing to 34 s.", "r²SCAN single point, 2 runs (cell with vacuum): 10 s (30 atoms, 16 k-points) and 12 s (40 atoms, 12 k-points) on 16 vCPUs (AMD EPYC).", "r²SCAN relaxation in a fixed cell, 3 runs (cell with vacuum): from 18 s (50 atoms, 16 k-points, 5 steps) to 39 s (60 atoms, 12 k-points, 6 steps) on 16 vCPUs (AMD EPYC), summing to 79 s.", "r²SCAN single point, 3 runs (cell with vacuum): from 12 s to 17 s (both of those: 50 atoms, 16 k-points) on 16 vCPUs (AMD EPYC), summing to 43 s.", "r²SCAN single point, 3 runs (cell with vacuum): from 13 s (30 atoms, 9 k-points) to 24 s (40 atoms, 6 k-points) on 4 vCPUs (AMD EPYC), summing to 54 s.", "r²SCAN single point with band energies, 3 runs (cell with vacuum): from 17 s (50 atoms, 16 k-points, bands at 14 k-points) to 53 s (60 atoms, 12 k-points, bands at 29 k-points) on 16 vCPUs (AMD EPYC), summing to 1.8 min.", "r²SCAN single point with band energies (10 atoms, 4×4×4 k-mesh, bands at 1 k-point): 6 s on 4 vCPUs (AMD EPYC).", "HSE06 single point with band energies (10 atoms, 4×4×4 k-mesh, bands at 2 k-points): 12 s on 16 vCPUs (AMD EPYC).", "HSE06 single point, 3 runs (cell with vacuum): from 23 s (30 atoms, 9 k-points) to 49 s (40 atoms, 6 k-points) on 16 vCPUs (AMD EPYC), summing to 1.7 min.", "Together these used 4.1 vCPU-hours.", "These runs were for 3 cuts of its faces together."]}}